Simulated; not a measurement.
{"series": "Sn_W in monolayer WSe₂", "what_changes": "the biaxial strain", "about": "These values are gathered from the members' own records, and the series may have further members that aren't given here. A pair of members is compared in the methods that have both. The methods disagree on it if two put it in opposite orders, each by more than any stated margin, and it's otherwise too close to tell if one is within that margin. Signs are counted likewise. A percentage is null where the mean size is within the margin. Agreement between methods doesn't show that they're right.", "quantities": [{"quantity": "the neutral defect's formation energy, with every element from its own phase, in eV", "methods_and_checks": ["Plane-wave DFT, of single defects or pairs in free-standing monolayers, in cells of 72 to 252 sites at Γ, with no spin–orbit coupling. Each charge's lowest shape and spin was searched for, and charged cells are corrected to a lone defect. HSE06, r²SCAN+rVV10 and rev-vdW-DF2 are relaxed on their own lattices. The screened hybrid, whose exact exchange follows the sheet's screening, is a single point on HSE06's structure. X_Y is X on a site of Y, v a vacancy, ad an adatom and i an interstitial. The levels missed their lab check, by about 15% of the gap against 12 that were measured on substrates, and ordered those no better than chance. HSE06's type of doping was right in 24 of 26 cases. No formation energy was checked against a measurement."], "members": [{"member": "-2%", "HSE06": 5.25, "r²SCAN+rVV10": 4.82, "rev-vdW-DF2": 4.82}, {"member": "0%", "HSE06": 4.57, "r²SCAN+rVV10": 4.17, "rev-vdW-DF2": 4.19}, {"member": "+2%", "HSE06": 3.83, "r²SCAN+rVV10": 3.46, "rev-vdW-DF2": 3.45}, {"member": "+4%", "HSE06": 3.05, "r²SCAN+rVV10": 2.69, "rev-vdW-DF2": 2.67}], "agreement": {"margin": 0.1, "all methods": {"on_each_member's_sign": {"agree": 4, "disagree": 0}, "on_each_pair's_order": {"agree": 6, "disagree": 0}}, "r²SCAN+rVV10 against HSE06": {"on_each_member's_sign": {"agree": 4, "disagree": 0}, "on_each_pair's_order": {"agree": 6, "disagree": 0}, "mean_difference": -0.39, "mean_absolute_difference_as_percent_of_the_mean_size": 9.3, "mean_absolute_difference_in_changes_between_members_as_percent_of_their_mean_size": 3.3}, "rev-vdW-DF2 against HSE06": {"on_each_member's_sign": {"agree": 4, "disagree": 0}, "on_each_pair's_order": {"agree": 6, "disagree": 0}, "mean_difference": -0.392, "mean_absolute_difference_as_percent_of_the_mean_size": 9.4, "mean_absolute_difference_in_changes_between_members_as_percent_of_their_mean_size": 2.0}}}, {"quantity": "the (+1/0) level, in eV above the middle of each method's own gap", "methods_and_checks": ["Plane-wave DFT, of single defects or pairs in free-standing monolayers, in cells of 72 to 252 sites at Γ, with no spin–orbit coupling. Each charge's lowest shape and spin was searched for, and charged cells are corrected to a lone defect. HSE06, r²SCAN+rVV10 and rev-vdW-DF2 are relaxed on their own lattices. The screened hybrid, whose exact exchange follows the sheet's screening, is a single point on HSE06's structure. X_Y is X on a site of Y, v a vacancy, ad an adatom and i an interstitial. The levels missed their lab check, by about 15% of the gap against 12 that were measured on substrates, and ordered those no better than chance. HSE06's type of doping was right in 24 of 26 cases. No formation energy was checked against a measurement."], "members": [{"member": "-2%", "note": "HSE06's gap is 2.15 eV.", "HSE06": -0.79, "screened hybrid": -0.78, "r²SCAN+rVV10": -0.76, "rev-vdW-DF2": -0.74}, {"member": "0%", "note": "HSE06's gap is 2.08 eV.", "HSE06": -0.76, "screened hybrid": -0.73, "r²SCAN+rVV10": -0.72, "rev-vdW-DF2": -0.78}, {"member": "+2%", "note": "HSE06's gap is 1.79 eV.", "HSE06": -0.64, "screened hybrid": -0.62, "r²SCAN+rVV10": -0.62, "rev-vdW-DF2": -0.73}, {"member": "+4%", "note": "HSE06's gap is 1.49 eV. At the charge +1, r²SCAN+rVV10 has another shape or spin than HSE06, and rev-vdW-DF2 starts from that.", "HSE06": -0.6, "screened hybrid": -0.59, "r²SCAN+rVV10": -0.65, "rev-vdW-DF2": -0.68}], "agreement": {"margin": 0.1, "all methods": {"on_each_member's_sign": {"agree": 4, "disagree": 0}, "on_each_pair's_order": {"agree": 0, "disagree": 0, "too_close_to_tell": 6}}, "screened hybrid against HSE06": {"on_each_member's_sign": {"agree": 4, "disagree": 0}, "on_each_pair's_order": {"agree": 4, "disagree": 0, "too_close_to_tell": 2}, "mean_difference": 0.0175, "mean_absolute_difference_as_percent_of_the_mean_size": 2.5, "mean_absolute_difference_in_changes_between_members_as_percent_of_their_mean_size": 10.1}, "r²SCAN+rVV10 against HSE06": {"on_each_member's_sign": {"agree": 4, "disagree": 0}, "on_each_pair's_order": {"agree": 2, "disagree": 0, "too_close_to_tell": 4}, "mean_difference": 0.01, "mean_absolute_difference_as_percent_of_the_mean_size": 5.0, "mean_absolute_difference_in_changes_between_members_as_percent_of_their_mean_size": 40.6}, "rev-vdW-DF2 against HSE06": {"on_each_member's_sign": {"agree": 4, "disagree": 0}, "on_each_pair's_order": {"agree": 0, "disagree": 0, "too_close_to_tell": 6}, "mean_difference": -0.035, "mean_absolute_difference_as_percent_of_the_mean_size": 8.6, "mean_absolute_difference_in_changes_between_members_as_percent_of_their_mean_size": 69.6}}}, {"quantity": "the (0/-1) level, in eV above the middle of each method's own gap", "methods_and_checks": ["Plane-wave DFT, of single defects or pairs in free-standing monolayers, in cells of 72 to 252 sites at Γ, with no spin–orbit coupling. Each charge's lowest shape and spin was searched for, and charged cells are corrected to a lone defect. HSE06, r²SCAN+rVV10 and rev-vdW-DF2 are relaxed on their own lattices. The screened hybrid, whose exact exchange follows the sheet's screening, is a single point on HSE06's structure. X_Y is X on a site of Y, v a vacancy, ad an adatom and i an interstitial. The levels missed their lab check, by about 15% of the gap against 12 that were measured on substrates, and ordered those no better than chance. HSE06's type of doping was right in 24 of 26 cases. No formation energy was checked against a measurement."], "members": [{"member": "-2%", "note": "HSE06's gap is 2.15 eV.", "HSE06": 0.05, "screened hybrid": 0.07, "r²SCAN+rVV10": 0.08, "rev-vdW-DF2": 0.07}, {"member": "0%", "note": "HSE06's gap is 2.08 eV.", "HSE06": 0.05, "screened hybrid": 0.07, "r²SCAN+rVV10": 0.07, "rev-vdW-DF2": 0.01}, {"member": "+2%", "note": "HSE06's gap is 1.79 eV.", "HSE06": 0.13, "screened hybrid": 0.15, "r²SCAN+rVV10": 0.14, "rev-vdW-DF2": 0.11}, {"member": "+4%", "note": "HSE06's gap is 1.49 eV.", "HSE06": 0.15, "screened hybrid": 0.17, "r²SCAN+rVV10": 0.14, "rev-vdW-DF2": 0.15}], "agreement": {"margin": 0.1, "all methods": {"on_each_member's_sign": {"agree": 2, "disagree": 0, "too_close_to_tell": 2}, "on_each_pair's_order": {"agree": 0, "disagree": 0, "too_close_to_tell": 6}}, "screened hybrid against HSE06": {"on_each_member's_sign": {"agree": 2, "disagree": 0, "too_close_to_tell": 2}, "on_each_pair's_order": {"agree": 0, "disagree": 0, "too_close_to_tell": 6}, "mean_difference": 0.02, "mean_absolute_difference_as_percent_of_the_mean_size": null, "mean_absolute_difference_in_changes_between_members_as_percent_of_their_mean_size": null}, "r²SCAN+rVV10 against HSE06": {"on_each_member's_sign": {"agree": 2, "disagree": 0, "too_close_to_tell": 2}, "on_each_pair's_order": {"agree": 0, "disagree": 0, "too_close_to_tell": 6}, "mean_difference": 0.0125, "mean_absolute_difference_as_percent_of_the_mean_size": null, "mean_absolute_difference_in_changes_between_members_as_percent_of_their_mean_size": null}, "rev-vdW-DF2 against HSE06": {"on_each_member's_sign": {"agree": 2, "disagree": 0, "too_close_to_tell": 2}, "on_each_pair's_order": {"agree": 0, "disagree": 0, "too_close_to_tell": 6}, "mean_difference": -0.01, "mean_absolute_difference_as_percent_of_the_mean_size": null, "mean_absolute_difference_in_changes_between_members_as_percent_of_their_mean_size": null}}}]}